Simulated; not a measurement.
{"formula": "NiPd3Ge4", "space_group": "Pm", "property": "plasma frequency and Fermi velocity", "method": {"name": "r²SCAN", "program": "The DFT code and BoltzTraP2 26.3.1", "known_error": "In our tests on 28 metals, its plasma frequencies missed the measured ones by 13% in the median and were mostly too high, most of all in the magnets Fe and FeSn, at 1.7 and 2.6 times the measured."}, "notes": ["BoltzTraP2 interpolated the bands from 462 irreducible k-points. The sums over the Fermi surface are at 300 K, without spin–orbit coupling. The plasma frequency is Drude's, unscreened. All electrons are taken to have one mean free path λ, which isn't calculated. Correlations that make electrons heavier are left out."], "values": {"plasma_frequency_eV": 4.93, "rms_fermi_velocity_1e5_m_per_s": 7.31, "resistivity_times_mean_free_path_1e-16_ohm_m2": 15.4, "lowest_plasma_frequency_eV": 4.41, "highest_plasma_frequency_eV": 5.19, "resistivity_times_mean_free_path_along_best_axis_1e-16_ohm_m2": 13.2, "resistivity_times_mean_free_path_along_worst_axis_1e-16_ohm_m2": 20.2}, "structure": {"cell": {"a": 5.67, "b": 3.536, "c": 6.165, "beta": 90.06}, "sites": [["Ni", "1a", 0, 0, 0], ["Pd", "1a", 0.4974, 0, 0.1125], ["Pd", "1b", 0.0079, 0.5, 0.6177], ["Pd", "1b", 0.5036, 0.5, 0.4974], ["Ge", "1a", 0.3117, 0, 0.7348], ["Ge", "1a", 0.8244, 0, 0.3753], ["Ge", "1b", 0.1779, 0.5, 0.2132], ["Ge", "1b", 0.7051, 0.5, 0.8952]], "relaxed_in": "r²SCAN", "starting_structure": "a calculated one from the Open Quantum Materials Database"}, "ground_state": {"method": "r²SCAN", "program": "dft", "energy_above_hull_meV_per_atom": 17, "magnetic_order": "none"}, "notes_on_the_results": {"notes": ["The plasma frequency is 5.19 eV along b, 5.17 at 3° from a and 4.41 at 3° from the normal to the ab plane, with a root mean square of 4.93. On their own k-mesh, these sums have 0.27 states per eV and atom at the Fermi level.", "The resistivity times λ is 13.2 × 10⁻¹⁶ Ω m² at 2° from a, 14.4 along b and 20.2 at 2° from the normal to the ab plane, with a harmonic mean of 15.4."]}, "run_times": {"this_property": ["r²SCAN single point with band energies, 3 runs (8 atoms, 360 k-points): from 13 s (bands at 462 k-points) to 18 s (bands at 320 k-points) on 16 vCPUs (AMD EPYC), summing to 45 s.", "BoltzTraP2, band interpolation and Boltzmann transport, 2 runs (8 atoms, 4 bands): 7 s (168 irreducible k-points) and 7 s (462 irreducible k-points) on 4 vCPUs (AMD EPYC).", "Together these used 13 vCPU-minutes."]}}